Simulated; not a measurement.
{"formula": "PtN2", "space_group": "Pa-3", "property": "point defect", "of": {"defect": "C on N's site"}, "method": {"name": "r²SCAN supercell at one k-point, searched from several starting structures in PBEsol, corrected for its size, and set against HSE06's band edges", "program": "VASP 6.6.1, with our DFT code for the band edges and the permittivity, and pydefect 0.10.1 for the correction", "known_error": "Twenty-four acceptors' levels were 0.26 eV from measured ones on average, and mostly too deep; formation energies were 0.5 eV off for Schottky and Frenkel pairs, nearly all in halides, and a like calculation of neutral oxygen vacancies was 0.8 eV off."}, "notes": ["Charges from +1 to −1 were calculated, in a supercell of 96 atoms whose images lie 9.6 Å apart. There, at one mean-value k-point, away from Γ, VASP relaxed eight defect structures with PBEsol, and then, with r²SCAN, the best at each charge that the defect held. A relaxation stops, often at its first step in the second functional, once it is predicted to gain under 4 meV more in the first or 8 meV in the second, and that gain is counted. One that runs out of steps may have up to 50 meV left. The size correction (after Kumagai and Oba) uses a static permittivity of 19.2.", "This method can miss carriers that trap themselves on low-spin Co in its oxides, so it may miss one on Pt here, and a shallow level may in truth be deep.", "Only the nearest neighbours are listed, so longer bonds may be left out. In such a compound of Pt, HSE06's gap may be too wide as well as too narrow, and the levels' depths err with it. The edges' error also passes into the formation energies of charged states, and of those with a shallow or localised carrier.", "The remaining notes are on the crystal's structure and ground state.", "The gap in r²SCAN is typically 20 to 30% too narrow, by our tests."], "caution": "Some of these results are doubtful; see the notes after them.", "values": {"host_band_gap_eV": 2.45, "stable_charges": [0, -1], "transition_levels": [{"charges": "0/-1", "above_valence_band_eV": 0.01, "below_conduction_band_eV": 2.43, "kind": "shallow acceptor"}], "formation_energy_with_fermi_level_at_valence_band_top_eV": {"0": 1.4, "-1": 1.42}, "formation_energy_with_fermi_level_in_mid_gap_eV": 0.19, "growth_for_these_energies": {"chemical_potentials_from_elements_at_0_K_eV": {"C": 0.0, "N": 0.0}, "in_equilibrium_with": ["the phases into which the crystal would decompose, in its place", "elemental C"]}}, "structure": {"cell": {"a": 4.82}, "sites": [["Pt", "4a", 0, 0, 0], ["N", "8c", 0.4151, 0.4151, 0.4151]], "relaxed_in": "r²SCAN", "starting_structure": "a calculated one from the Open Quantum Materials Database"}, "ground_state": {"method": "r²SCAN", "program": "our DFT code", "energy_above_hull_meV_per_atom": 359, "magnetic_order": "none"}, "notes_on_the_results": {"notes": ["Aligned by the mean electrostatic potential, HSE06's valence-band top lies 0.46 eV below r²SCAN's, and its conduction-band bottom 0.37 eV above r²SCAN's, whose gap is 1.62 eV with the supercell's settings. These values leave out spin–orbit coupling, which narrows the ground state's gap by 0.02 eV. Unless it is said below, a deep level stays put while those edges move, so its depth changes by that edge's shift.", "The level (0/−1) is shallow: no deeper state of its hole was found by a search that began in PBEsol, and a hydrogen-like model with a calculated band mass of 0.41 free-electron masses binds it by roughly 0.015 eV.", "At a charge of −1, it has 1 N at 1.42 Å, where N had 1 N at 1.42 Å.", "By these energies the crystal can't form from N₂ at 1000 K and 1 bar (−1.03 eV for N), so, of the growths that its competing phases allow, the one that needs the least of that gas is taken, whether or not it is the best. These energies put the crystal 349 meV per atom above its competing phases of other formulas, so it is taken as level with them, which narrows the chemical potentials' range or fixes them.", "With the Fermi level at the valence-band top, the formation energy is 1.91 eV at a charge of +1. By these runs that charge is never stable, and in a larger cell the defect may not keep it.", "With the Fermi level less than 1.03 eV below the conduction-band bottom its energy is below zero, so it would form until it had pushed the Fermi level back. No growth is in equilibrium with so unstable a crystal. Its own atoms' chemical potentials are on average 0.35 eV higher than those that are used, and one element's may be many times that, which would shift the formation energies, but not the levels.", "The remaining notes are on the crystal's structure and ground state.", "Learned potentials relaxed some other structures of this formula and put them higher, and DFT didn't calculate them, so one may still be lower."]}, "run_times": {"this_property": ["Our DFT code, r²SCAN single point (12 atoms, 5×5×5 k-mesh): 3 s on 4 vCPUs (AMD EPYC 9R45).", "Our DFT code, HSE06 single point with band energies (12 atoms, 5×5×5 k-mesh, bands at 2 k-points): 32 s on 16 vCPUs (AMD EPYC).", "Our DFT code, r²SCAN single point with band energies (12 atoms, 250 k-points, bands at 4 k-points): 4 s on 4 vCPUs (AMD EPYC 9R45).", "Our DFT code, r²SCAN DFPT Γ-point phonons, permittivity and Born charges with their ground state (12 atoms, 128 k-points, 432-point k-mesh for the density and further k-points of its own for the field's response): 42 s on 4 vCPUs (AMD EPYC 9R45).", "pydefect, finite-size charge corrections, 8 runs: 2 to 4 s each on 4 vCPUs, summing to 21 s.", "Its runs, timed or not, include those on the perfect crystal, and any on an element, but not those behind its hull of competing phases."]}}